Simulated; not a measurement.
{"film": "amorphous InGaZnO₄ of low density (5.24 g/cm³)", "defect": "one added Cl", "series": "Added Cl atoms in amorphous InGaZnO₄ of low density (5.24 g/cm³), from site to site", "method": "Plane-wave PAW DFT in our DFT code, at the one k-point (¼, ¼, ¼) and at the film's own fixed lattice. r²SCAN found the structures, with the middle of a smooth cutoff at 330 eV in the searches and then at 540 eV. HSE06, DD-PBE0 and HISS are single points at those structures, at 510 eV. DD-PBE0 has 1/ε∞ = 0.307 of exact exchange, by the film's calculated ε∞, and HISS is a double range-separated hybrid. An even number of electrons was relaxed without spin, and then tested for a lower magnetic state in r²SCAN, but not in the hybrids. \"HSE06, relaxed\" is no single point, but has each structure converged again in HSE06. At each charge DFT relaxed starting structures about the site. Where a first round of those gave a form of the wanted sort, with an even number of electrons, a learned potential proposed more. The lowest form of that sort was taken, which needn't be the lowest in the cell. Where hops were searched, it then settled, step by step, into any lower minimum that it reaches with its charge kept, either over less than 0.2 eV or, if that minimum is no hop away, by a way no higher than its lowest hop. The film wasn't annealed about it. Only the ion Cl⁻ was searched, between the film's atoms or in the place of an O that it pushes out. The first starts lay within about 3.5 Å of the chosen O, and were followed wherever they relaxed to. A formation energy has the Fermi level at the same method's conduction edge, counts Cl from ½Cl₂ at rest, and has Kumagai and Oba's correction for a charge's images. The edges are from a 2×2×2 mesh through Γ. Electrons that spread over more than a quarter of the atoms are the band's, and give no value. Atoms' charges and spins, lengths and harmonic wavenumbers are r²SCAN's, the last with all but the defect's own atoms held. A free energy adds the ideal gases, those atoms' modes and an O₂'s spin states, less the chosen O's three modes for each O of the film that those atoms include or replace, and no other change in the film's vibrations or edges. To see whether the glass itself had relaxed, each of r²SCAN's forms was undone and relaxed, which can miss a gain. A form one hop away wasn't, and may include one. It's the end of a hop that was recorded, and others may end lower. In, Ga and Zn count as bonded to O, F or N within 2.65, 2.35 and 2.5 Å, and to Cl within 0.35 more. Two anions are bonded within 2.1 Å, or 2.3 with Cl. A metal's count of O leaves out an added O₂. Its bond to O is broken or made if it passes that length by 0.15 Å on both sides. Coordinates are in Å from the middle of the defect's anions, or from the O that has most of a lone hole, as are a form's distances to the chosen site and to other forms. The film's change leaves out any atom that is added or taken out, with its bonds.", "film's_making": "The film is modelled by 8 cubic, periodic and stoichiometric cells of 168 atoms, with no surface and no hydrogen of their own. A learned potential cooled each from a melt, at 10 K/ps from 1,900 to 700 K, in a swollen box that it then released, which left it less dense, with wider voids. r²SCAN relaxed the cells to zero pressure, though a cube keeps a shear stress of about 1 GPa, and aged them: it put a vacancy (neutral, and +2) or a proton at each O, or a hydride beside each metal atom, relaxed, undid that and relaxed again, and kept any form that was over 0.04 eV lower with no O–O or metal–metal bond. A wider search can still find lower ones. A sputtered or ALD film isn't made so, and its structure may differ.", "known_errors": "At 30 sites of ten such defects in three compositions, r²SCAN's search was repeated with up to twice the starts and other random shakes. Of their 55 forms, 51 kept their energy within 0.05 eV. The other four differed by 0.3 to 0.5 eV (20 to 35% of r²SCAN's mean gap), two each way, so a search can miss a lower form. In cells four times as large, relaxed again in r²SCAN at the lower cutoff and with no new search, 55 formation energies moved by 0.13 eV, and 39 levels by 0.12 (root mean squares; both about 9% of that gap). Those of charged added O, of two holes and of two trapped electrons moved by up to 0.5. At the same structures, 16 r²SCAN levels differed in VASP by 0.04 eV, and 47 formation energies by 0.08 (root mean squares; 3 and 6% of that gap).", "lab_check": "No energy or level of this defect in an amorphous film was compared with a measurement, so those and their trends with composition are unchecked. In crystals, the enthalpies of making ZnCl₂, GaCl₃ and InCl₃ from their metals' oxides and Cl₂, with O₂ given off, were compared with measured ones, at 298 K and with r²SCAN's harmonic modes. HSE06's were 0.06 eV off for each Cl (a root mean square; 25% of these small enthalpies), within our bar of 0.2 eV, r²SCAN's 28%, DD-PBE0's 24% and HISS's 9%. HSE06's changes between metals were off by 12% of the measured changes, within our bar of 50%. None has dispersion, which would lower these open crystals, so errors may cancel there. HSE06's gap of amorphous InGaZnO₄ is 21% under measured ones, and DD-PBE0's and HISS's are 8 to 9% over.", "cell": {"atoms": "In24 Ga24 Zn24 O96", "side_Å": 13.11, "film's_density_g/cm³": 5.24}, "site": "cell 2, site 117, an O that was chosen at random, apart from its cell's others", "cell's_gap_eV": {"r²SCAN": 1.27, "HSE06": 2.42, "DD-PBE0": 3.67, "HISS": 3.29, "HSE06, relaxed": 2.49}, "calculated_static_permittivity_in_the_correction": 10.0, "charges": [{"charge": "−1", "starting_structures": "54", "it_is": "a chloride ion", "its_anions": [{"atom": "Cl", "its_metals_(and_how_many_O_each_has)": "Zn at 2.40 Å (3 O), In at 2.66 Å (4 O)", "Bader_charge_e": -0.66}], "from_the_chosen_site_Å": 5.33, "film's_change": {"furthest_move": "Zn by 0.88 Å", "move_over_0.5_Å": "1 Zn", "bonds_broken": "1 Zn–O", "bonds_made": "1 Zn–O"}, "atoms_within_3.5_Å_xyz": "Cl 0.00 0.00 0.00; Zn 1.80 -0.58 1.48; In 0.40 -0.58 -2.56; O 1.67 2.11 -1.37; O 0.37 -2.48 -1.76; Ga 1.83 2.44 0.39; O 2.22 1.24 1.75; O -2.46 -1.20 1.70; O 0.64 -1.44 3.02; O -0.37 1.24 -3.16", "its_own_atoms'_wavenumbers_cm⁻¹": [204, 163, 142], "formation_energy_eV": {"r²SCAN": -1.35, "HSE06": -1.36, "DD-PBE0": -1.97, "HISS": -1.99, "HSE06, relaxed": -1.4}, "of_which_the_images'_correction_in_r²SCAN_eV": 0.14, "to_add_for_a_free_energy_eV": {"against": "1 bar of Cl₂", "100 °C": 0.33}}], "note_on_the_runs": "A run of rough relaxations has up to four, with the time of all and the steps of the longest.", "run_times": ["rough r²SCAN relaxations of a search, in our DFT code, 16 runs (168 to 169 atoms): 96 to 2,277 s each on 4 vCPUs (AMD EPYC, Intel Xeon).", "relaxations with a learned potential, and not DFT (169 atoms): 5 s on one shared H100.", "r²SCAN relaxation and single point, in our DFT code, 2 runs (168 to 169 atoms): 153 to 263 s each on 8 vCPUs (AMD EPYC, Intel Xeon).", "single points in HSE06, DD-PBE0, HISS, with the search for lower states, in our DFT code (169 atoms): 47 s on one H100.", "HSE06 relaxation and single point, in our DFT code (169 atoms): 23 s on one H100.", "r²SCAN force constants by finite differences, in our DFT code, 2 runs (168 to 169 atoms): 305 to 314 s each on 8 vCPUs (AMD EPYC, Intel Xeon).", "the molecule Cl₂ in each method, with its modes, in our DFT code (2 atoms): 120 s on 8 vCPUs (AMD EPYC).", "rough r²SCAN relaxations of a search, in our DFT code (168 atoms): 63 s on 8 vCPUs (AMD EPYC).", "single points in HSE06, DD-PBE0, HISS, with the search for lower states, in our DFT code (168 atoms): 43 s on one H200.", "HSE06 relaxation and single point, in our DFT code (168 atoms): 28 s on one H200.", "single points in r²SCAN, HSE06, DD-PBE0, HISS, with the search for lower states, in our DFT code (168 atoms): 124 s on one H200.", "single points in HSE06, with the search for lower states, in our DFT code (168 atoms): 39 s on one H200."]}